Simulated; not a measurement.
{"formula": "Rb2ScSi4O10F", "space_group": "P2_1/m", "property": "relaxed structure and formation energy", "method": {"name": "r²SCAN", "program": "dft", "known_error": "On oxides and halides in our tests, it missed measured formation enthalpies by 0.07 eV per atom and volumes by 1% on average. Its competing phases and elements may have used any of our builds. Put on one zero, their energies agreed within 0.13 meV per atom in nine of ten, but about one magnetic run in fifty ended in another state."}, "notes": ["A learned potential took the relaxation's first steps, and DFT finished it. No distortion of lower symmetry was looked for, except any that an order of spins or orbitals brings, so the crystal may be unstable against one.", "The hull is built from a list of measured and predicted phases of these elements, in the same method. Most of those were relaxed by a learned potential and then loosely by DFT, which in a few left the potential's cell as it was.", "In our tests the cohesive energies of 22 transition metals missed by 0.4 eV per atom on average, and a compound carries its elements' errors in proportion.", "A label such as Rb1 counts that element's sites, in the structure's order.", "The gap in r²SCAN is typically 20 to 30% too narrow, by our tests."], "values": {"formation_energy_eV_per_atom": -3.118, "energy_above_hull_meV_per_atom": 0, "cohesive_energy_eV_per_atom": 6.09, "band_gap_eV": 5.75, "gap_is_direct": false, "least_direct_gap_eV": 5.77, "density_g_per_cm3": 3.19, "volume_Å3_per_atom": 14.69, "magnetic_order": "none", "dimensions_of_bonding": 3, "is_polar": false, "nearest_neighbours_Å": {"Si–O": 1.58, "Sc–O": 2.07, "Sc–F": 2.09, "Rb–O": 2.88}, "neighbours": {"Rb1": "11 O at 2.88 to 3.56 Å, 1 F at 2.94 Å and 2 Si at 3.55 Å [1 more O at 3.85 Å]", "Rb2": "9 O at 2.88 to 3.32 Å and 1 F at 2.96 Å [1 more O at 3.84 Å]", "Rb3": "9 O at 2.93 to 3.68 Å and 2 F at 3.38 and 3.48 Å [1 more O at 3.88 Å]", "Rb4": "10 O at 2.88 to 3.47 Å [1 more O at 3.71 Å]", "Sc": "4 O (2 at 2.07 and 2 at 2.09 Å) and 2 F at 2.09 and 2.14 Å [ScO₄F₂ octahedron, angles 86 to 94°]", "Si1, Si2, Si3 and Si4": "4 O at 1.58 to 1.65 Å [SiO₄ tetrahedron, angles 103 to 115°]", "O1 and O2": "2 Si at 1.63 Å (142 to 150° apart) and 1 Rb at 2.98 to 3.26 Å", "O3": "2 Si at 1.62 Å (161° apart) and 1 Rb at 3.68 Å", "O4, O7 and O11": "2 Si at 1.63 to 1.64 Å (143 to 148° apart) and 2 Rb (1 at 2.90 to 2.98 and 1 at 3.32 to 3.47 Å)", "O5 and O9": "2 Si at 1.64 to 1.65 Å (127 to 132° apart) and 2 Rb at 2.88 to 3.33 Å", "O6, O10 and O12": "1 Si at 1.58 Å, 1 Sc at 2.07 to 2.09 Å (Si–O–Sc 132 to 144°) and 2 Rb at 2.88 to 3.03 Å", "O8": "1 Si at 1.58 Å, 1 Sc at 2.07 Å (Si–O–Sc 161°) and 3 Rb (1 at 2.98 and 2 at 3.56 Å)", "F1": "2 Sc at 2.14 Å (167° apart) and 2 Rb at 2.94 and 2.96 Å", "F2": "2 Sc at 2.09 Å (166° apart) and 1 Rb at 3.38 Å"}, "shortest_distances_of_other_pairs_Å": {"Si–Si": 2.95, "Sc–Si": 3.36, "Rb–Sc": 3.63}, "lowest_mixture_of_other_formulas": [{"formula": "Rb2Si4O9", "space_group": "P-1", "share_of_atoms": 0.667, "formation_energy_eV_per_atom": -2.859, "structure_is_by_analogy": true}, {"formula": "Sc2Si2O7", "space_group": "C2/m", "share_of_atoms": 0.244, "formation_energy_eV_per_atom": -3.441, "structure_is_from": "the Materials Project"}, {"formula": "Rb2ScF5", "space_group": "C2/m", "share_of_atoms": 0.089, "formation_energy_eV_per_atom": -3.697, "structure_is_by_analogy": true}], "energy_above_that_mixture_meV_per_atom": -43}, "measured": ["Measured at 298 K: a = 11.509 Å, b = 8.380 Å, c = 11.675 Å and β = 111.15° (Kahlenberg et al., Journal of Solid State Chemistry, 2014; COD 1562200). The relaxed volume is 0.7% larger. In the measured cell, the relaxed fractional coordinates put every atom within 0.05 Å of its measured place.", "Measured: volume 14.59 Å³/atom (298 K, diffraction)."], "structure": {"cell": {"a": 11.519, "b": 8.404, "c": 11.715, "beta": 111.16}, "sites": [["Rb", "2e", 0.0114, 0.25, 0.0296], ["Rb", "2e", 0.4439, 0.25, 0.0529], ["Rb", "2e", 0.5299, 0.25, 0.4662], ["Rb", "2e", 0.9201, 0.25, 0.4186], ["Sc", "4f", 0.2941, 0.5036, 0.2093], ["Si", "4f", 0.0196, 0.5666, 0.2527], ["Si", "4f", 0.2276, 0.0624, 0.4621], ["Si", "4f", 0.2451, 0.5631, 0.891], ["Si", "4f", 0.3898, 0.0604, 0.7284], ["O", "2e", 0.0293, 0.25, 0.758], ["O", "2e", 0.1923, 0.25, 0.4644], ["O", "2e", 0.4015, 0.25, 0.712], ["O", "2e", 0.719, 0.25, 0.1151], ["O", "4f", 0.0922, 0.5276, 0.399], ["O", "4f", 0.1039, 0.5299, 0.1752], ["O", "4f", 0.1045, 0.5457, 0.7887], ["O", "4f", 0.2552, 0.5047, 0.0222], ["O", "4f", 0.2786, 0.5038, 0.6035], ["O", "4f", 0.3212, 0.025, 0.3948], ["O", "4f", 0.3423, 0.0331, 0.843], ["O", "4f", 0.4831, 0.0286, 0.2504], ["F", "2e", 0.2747, 0.25, 0.1925], ["F", "2e", 0.6855, 0.25, 0.7726]], "relaxed_in": "r²SCAN", "before_relaxation": {"source": "a measured one from the Crystallography Open Database", "space_group": "P2_1/m", "cell": {"a": 11.509, "b": 8.38, "c": 11.675, "beta": 111.15}, "sites": [["Rb", "2e", 0.011, 0.25, 0.0278], ["Rb", "2e", 0.4459, 0.25, 0.0512], ["Rb", "2e", 0.5297, 0.25, 0.4663], ["Rb", "2e", 0.9201, 0.25, 0.4194], ["Sc", "4f", 0.2935, 0.5033, 0.2088], ["Si", "4f", 0.0202, 0.5662, 0.2536], ["Si", "4f", 0.2285, 0.0624, 0.4627], ["Si", "4f", 0.2439, 0.5627, 0.8911], ["Si", "4f", 0.3903, 0.0601, 0.7297], ["O", "2e", 0.027, 0.25, 0.7562], ["O", "2e", 0.1945, 0.25, 0.4643], ["O", "2e", 0.4012, 0.25, 0.7152], ["O", "2e", 0.7222, 0.25, 0.1135], ["O", "4f", 0.093, 0.5261, 0.3998], ["O", "4f", 0.1037, 0.5286, 0.1755], ["O", "4f", 0.1048, 0.5441, 0.7873], ["O", "4f", 0.2532, 0.5024, 0.0211], ["O", "4f", 0.2801, 0.5037, 0.604], ["O", "4f", 0.3215, 0.0245, 0.3945], ["O", "4f", 0.3433, 0.0299, 0.8438], ["O", "4f", 0.4823, 0.027, 0.2491], ["F", "2e", 0.2757, 0.25, 0.1933], ["F", "2e", 0.6878, 0.25, 0.7743]]}}, "notes_on_the_results": {"notes": ["Through its 4 O and 2 F, Sc shares corners with 2 Sc (Sc–F–Sc 166 to 167°) and 4 Si. Through its 4 O, each Si shares corners with 1 Sc and 3 Si (Si–O–Si 127 to 161°). That count leaves out Rb.", "The formation energy is relative to bcc Rb, hcp Sc (ferromagnetic in r²SCAN, unlike the real metal; the moments lower that metal by about 40 meV per Sc atom), diamond Si, O₂ molecules and F₂ molecules.", "Another structure of this formula, a measured one (COD 1562201) in space group I4/m, lies 4 meV per atom above the crystal, which counts as a tie, and has nearly the same volume.", "The relaxed crystal is itself among the listed phases, one from the Materials Project, and the Materials Project or the COD lists a sample in its space group.", "No moments survive from a start with parallel spins.", "The band gap is indirect, from the zone-boundary point k = (0.5, 0, −0.5) to Γ. The least direct gap lies at Γ. Here k is in the reciprocal axes of the conventional cell."]}, "run_times": {"relaxation_and_ground_state": ["The learned potential PET-MAD, first guess at the structure, which DFT may not use (72 atoms): 27 s on 4 vCPUs (AMD EPYC).", "r²SCAN single point, 2 runs (72 atoms): 35 s (12 k-points, spin-polarised) and 42 s (48 k-points) on 16 vCPUs (Intel Xeon).", "r²SCAN relaxation (72 atoms, 12 k-points, 5 steps): 17 s on 16 vCPUs (AMD EPYC).", "r²SCAN single point with band energies, 2 runs (72 atoms, 12 k-points): 77 s (bands at 37 k-points) and 2.8 min (bands at 49 k-points) on 16 vCPUs (Intel Xeon).", "Together these used 92 vCPU-minutes."]}}